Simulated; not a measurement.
{"formula": "Ag2NiAlF7", "space_group": "Imma", "property": "effective masses", "method": {"name": "r²SCAN+U without spin–orbit coupling or phonons, as the bare bands' conductivity masses, averaged over each edge's carriers at 300 K", "program": "The DFT code and BoltzTraP2 26.3.1"}, "notes": ["A carrier's mass is the harmonic mean over directions.", "The distance to the next band is the least at one k-point, among the states within 0.1 eV of the edge.", "The moments are held in their order, which a real crystal may have lost at 300 K. Another order, even of nearly the same energy, can halve or double a heavy mass.", "Values are capped at 50 mₑ. A heavier mass is only rough, and the interpolation's noise can make it far too light.", "These masses can depend strongly on the U, and with the same U two codes differed by a quarter in one of our tests. Real carriers in such a crystal may hop as small polarons, which are left out.", "Coordinates of k are in the reciprocal axes of the conventional cell.", "The remaining notes are on the crystal's structure and ground state.", "In our tests on five chlorides and bromides, the gap in r²SCAN with a U was up to 1.5 eV too narrow. We have tested no fluoride, whose gap may be several eV too narrow.", "r²SCAN+U can choose the wrong magnetic order, or give one to a crystal that really has none."], "caution": "Some of these results are doubtful; see the notes after them.", "structure": {"cell": {"a": 7.191, "b": 10.039, "c": 7.599}, "sites": [["Ag", "4a", 0, 0, 0], ["Ag", "4c", 0.25, 0.25, 0.25], ["Ni", "4d", 0.25, 0.25, 0.75], ["Al", "4b", 0, 0, 0.5], ["F", "4e", 0, 0.25, 0.8633], ["F", "8h", 0, 0.0877, 0.2902], ["F", "16j", 0.1807, 0.111, 0.5733]], "relaxed_in": "r²SCAN+U (U = 2.4 eV on Ni)", "starting_structure": "a calculated one from the Materials Project"}, "values": {"electron_mass_mₑ": 0.57, "electron_masses_by_direction_mₑ": {"along a": 0.55, "along b": 0.57, "along c": 0.59}, "electron_density_of_states_mass_mₑ": 0.56, "effective_density_of_conduction_states_at_300_K_per_cm3": 1.1e+19, "conduction_bottom_at": "Γ", "distance_to_the_next_conduction_band_of_its_spin_eV": 1.91, "hole_mass_mₑ": 21, "hole_masses_by_direction_mₑ": {"along b": 11, "along a": 27, "along c": "over 50"}, "hole_density_of_states_mass_mₑ": 16, "effective_density_of_valence_states_at_300_K_per_cm3": 1.6e+21, "valence_top_at": "zone-boundary point k = (0.5, 0, 0.5)", "distance_to_the_next_valence_band_of_its_spin_eV": 0.0}, "ground_state": {"method": "r²SCAN+U", "program": "dft", "energy_above_hull_meV_per_atom": 1, "magnetic_order": "antiferromagnetic"}, "notes_on_the_results": {"notes": ["Holes, whose edge lies at the zone-boundary point k = (0.5, 0, 0.5): 10.7 mₑ along b, 26.7 along a and 96 along c, with a harmonic mean of 21.3. Their density-of-states mass, with all bands and valleys, is 16.0 mₑ. At the edge's own wavevector, the next band of its spin lies 0.10 eV lower. Among the states within 0.1 eV of the edge, that vertical distance falls to zero.", "The gap of these bands, 2.36 eV, is well under HSE06's, 3.94, but HSE06 can overstate the gaps of such compounds, so either may be the nearer."], "on_the_method": {"known_error": "We have no test on magnets or on bands as narrow as its holes', whose masses depend strongly on the functional and the U, and whose real carriers often hop as small polarons."}}, "run_times": {"this_property": ["r²SCAN+U single point with band energies, 5 runs (22 atoms, 144 k-points, spin-polarised): from 36 s (bands at 60 k-points) to 79 s (bands at 241 k-points) on 16 vCPUs (AMD EPYC), summing to 5.1 min.", "BoltzTraP2, band interpolation and Boltzmann transport (22 atoms, 12 bands, 409 irreducible k-points): 7 s on 4 vCPUs (Intel Xeon).", "Together these used 82 vCPU-minutes."]}}